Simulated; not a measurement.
{"formula": "BaPtSn3", "space_group": "I4mm", "property": "Raman spectrum", "method": {"name": "harmonic modes at Γ, from force constants by perturbation theory in r²SCAN", "program": "The DFT code, with our own scripts for the modes and their symmetries", "known_error": "In our tests on 8 metals, half of 23 measured Raman lines were met within 2.1%, but three were 13 to 15% off."}, "notes": ["The lines' areas aren't calculated.", "The k-points can move a metal's low modes far: in our tests a denser mesh raised one by half in one metal, and made a large imaginary one real in another.", "The values leave out spin–orbit coupling."], "caution": "Some of these results are doubtful; see the notes after them.", "structure": {"cell": {"a": 4.937, "c": 11.144}, "sites": [["Ba", "2a", 0, 0, 0], ["Pt", "2a", 0, 0, 0.3474], ["Sn", "2a", 0, 0, 0.5851], ["Sn", "4b", 0, 0.5, 0.2486]], "relaxed_in": "r²SCAN", "starting_structure": "a calculated one from the Materials Project"}, "values": {"lines_allowed_by_symmetry": 8, "strongest_line_cm-1": null, "strongest_line_percent_of_area": null, "strongest_line_efficiency_1e-9_per_cm_per_sr": null, "total_efficiency_1e-9_per_cm_per_sr": null, "lines": [{"frequency_cm-1": 63, "symmetry": "E", "kinetic_energy_and_motion": "Pt 40%, Sn 34%, Ba 25%"}, {"frequency_cm-1": 82, "symmetry": "A1", "kinetic_energy_and_motion": "Ba 69%, Pt 21%"}, {"frequency_cm-1": 92, "symmetry": "E", "kinetic_energy_and_motion": "Sn 52%, Ba 46%"}, {"frequency_cm-1": 107, "symmetry": "B1", "kinetic_energy_and_motion": "Sn 100%"}, {"frequency_cm-1": 121, "symmetry": "E", "kinetic_energy_and_motion": "Sn 90%"}, {"frequency_cm-1": 143, "symmetry": "A1", "kinetic_energy_and_motion": "Sn 51%, Pt 40%"}, {"frequency_cm-1": 164, "symmetry": "E", "kinetic_energy_and_motion": "Sn 72%, Pt 28%"}, {"frequency_cm-1": 167, "symmetry": "A1", "kinetic_energy_and_motion": "Sn 87%"}], "optical_modes_by_where_symmetry_allows_them": {"Raman": "B1", "Raman and infrared": "3A1 + 4E"}}, "ground_state": {"method": "r²SCAN", "program": "dft", "energy_above_hull_meV_per_atom": 0, "magnetic_order": "none"}, "notes_on_the_results": {"notes": ["In r²SCAN the crystal has no gap, so any laser would be in resonance.", "A separate calculation of its harmonic spectrum, by frozen waves, found no imaginary mode at its own wavevectors."]}, "run_times": {"this_property": ["r²SCAN DFPT Γ-point phonons with their ground state (5 atoms, 600 k-points): 5.1 min on 16 vCPUs (AMD EPYC)."]}}